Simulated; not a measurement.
{"formula": "MgTe", "space_group": "P6_3mc", "property": "the gap, split-off energies, and Rashba and valley splittings of an insulator", "method": {"name": "a study of the band edges with spin–orbit coupling, starting from the crystal as relaxed in r²SCAN+rVV10", "program": "dft", "settings": {"functional": "r2SCAN"}, "run_in": "r²SCAN with spin–orbit coupling", "as_run": ["The DFT code calculated the crystal again in r²SCAN with spin–orbit coupling, self-consistently and with no atom moved."], "in_general": "The DFT code finds the band edges self-consistently with spin–orbit coupling, on the ground state's structure. A Rashba or other linear coefficient is half the slope at which the spins' branches part, from where time reversal joins them. In r²SCAN, split-off energies lie typically 5% under the measurements in Carrier and Wei (arXiv:cond-mat/0403409). One giant Rashba splitting matches Sakano's photoemission (arXiv:1205.3005). The gaps are too narrow. The DFT code gives the levels and spins. Our own scripts take their differences and slopes, and take the crystal field out of a split-off energy by Hopfield's model."}, "notes": ["The DFT code calculated the crystal again in r²SCAN with spin–orbit coupling, self-consistently and with no atom moved."], "values": {"band_gap_with_spin–orbit_coupling_in_r²SCAN_in_eV": 2.96, "split-off_energy_of_the_valence_edge_in_r²SCAN_in_eV": null, "spin_splitting_at_the_valence_edge_in_r²SCAN_in_meV": 1, "linear_coefficient_of_the_valence_edge's_spin_splitting_in_r²SCAN_in_eV_Å": null, "share_of_Rashba's_pattern_in_the_valence_edge's_spins_in_r²SCAN_in_%": null, "share_of_the_valence_edge's_spins_on_one_axis_in_r²SCAN_in_%": null, "overall_share_of_the_valence_edge's_spins_on_one_axis_in_r²SCAN_in_%": null, "split-off_energy_of_the_conduction_edge_in_r²SCAN_in_eV": null, "spin_splitting_at_the_conduction_edge_in_r²SCAN_in_meV": 0, "linear_coefficient_of_the_conduction_edge's_spin_splitting_in_r²SCAN_in_eV_Å": 0.02, "share_of_Rashba's_pattern_in_the_conduction_edge's_spins_in_r²SCAN_in_%": 0, "share_of_the_conduction_edge's_spins_on_one_axis_in_r²SCAN_in_%": null, "overall_share_of_the_conduction_edge's_spins_on_one_axis_in_r²SCAN_in_%": null, "valley_splitting_of_the_valence_edge_in_r²SCAN_in_meV": 0}, "structure": {"cell": {"a": 4.559, "c": 7.426}, "sites": [["Mg", "2b", "1/3", "2/3", 0], ["Te", "2b", "1/3", "2/3", 0.3762]], "relaxed_in": "r²SCAN+rVV10", "starting_structure": "a measured one from the Crystallography Open Database"}, "notes_on_the_results": {"notes": ["Band gap with the coupling: 2.96 eV, direct, at Γ, against 3.22 eV without it.", "Without the coupling, the valence edge at Γ has three levels within 2.3 meV. With it, the second pair of levels there lies under 1 meV lower than the first, and the third 518 meV lower. The closest fit to one threefold level has a split-off energy of 518 meV. That doesn't count as a value, since without the coupling another level lies 491 meV lower, and the coupling here may be strong enough to mingle the two.", "Without the coupling, the conduction edge isn't a threefold level that lies clear of the other bands, so it gets no split-off energy.", "Spins at the valence edge: the band's two branches lie within 1 meV of each other. At Γ the level is fourfold, or nearly, so no one linear coefficient describes it. In the directions that were tried, a step of 0.004 Å⁻¹ parts the two levels nearest the gap as an α of up to 0.07 eV Å would, which doesn't count.", "Spins at the conduction edge: the band's two branches lie within 1 meV of each other. Near Γ they have no splitting that is linear in k, or one with a coefficient under 0.05 eV Å."]}, "run_times": {"this_calculation": ["r²SCAN single point, 2 runs (4 atoms): 2 s (75 k-points) and 3 s (320 k-points) on 4 vCPUs (AMD EPYC).", "r²SCAN single point with band energies, 2 runs (4 atoms, 75 k-points): 2 s (bands at 3 k-points) and 5 s (bands at 60 k-points) on 4 vCPUs (AMD EPYC).", "r²SCAN+SOC single point with band energies (4 atoms, 75 k-points, with a search for the band edges over many further k-points): 12 s on 16 vCPUs (AMD EPYC).", "Together these used 4.0 vCPU-minutes."]}}